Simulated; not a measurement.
{"formula": "BaIrP", "space_group": "Cmce", "property": "relaxed structure and formation energy", "method": {"name": "r²SCAN", "program": "dft", "known_error": "On compounds other than oxides and halides in our tests, it missed measured formation enthalpies by 0.06 eV per atom and volumes by 1.6% on average. Its competing phases and elements may have used any of our builds. Put on one zero, their energies agreed within 0.13 meV per atom in nine of ten, but about one magnetic run in fifty ended in another state."}, "notes": ["A learned potential took the relaxation's first steps, and DFT finished it. No distortion of lower symmetry was looked for, except any that an order of spins or orbitals brings, so the crystal may be unstable against one.", "The values with spin–orbit coupling rest on a further run, with no atom moved. All the others leave it out.", "The hull is built from a list of measured and predicted phases of these elements, in the same method. Most of those were relaxed by a learned potential and then loosely by DFT, which in a few left the potential's cell as it was.", "In our tests the cohesive energies of 22 transition metals missed by 0.4 eV per atom on average, and a compound carries its elements' errors in proportion.", "The states at the Fermi level are averaged over about 0.1 eV.", "The formation energy is relative to bcc Ba, fcc Ir and black P (measured enthalpies usually start from red P or else from white P, which lies higher)."], "structure": {"cell": {"a": 10.009, "b": 7.709, "c": 7.709}, "sites": [["Ba", "8d", 0.1815, 0, 0], ["Ir", "8f", 0, 0.1238, 0.3764], ["P", "8f", 0, 0.171, 0.6715]], "relaxed_in": "r²SCAN", "before_relaxation": {"source": "a guess, made by putting other elements into another crystal's structure, and relaxing or resizing it with learned potentials", "space_group": "Cmce", "cell": {"a": 9.973, "b": 7.711, "c": 7.717}, "sites": [["Ba", "8d", 0.1852, 0, 0], ["Ir", "8f", 0, 0.1274, 0.3728], ["P", "8f", 0, 0.1678, 0.6677]]}}, "values": {"formation_energy_eV_per_atom": -1.109, "energy_above_hull_meV_per_atom": 0, "cohesive_energy_eV_per_atom": 5.29, "band_gap_eV": 0.0, "states_at_fermi_level_per_eV_per_atom": 0.34, "unenhanced_sommerfeld_coefficient_mJ_per_K2_per_mol_of_atoms": 0.81, "density_g_per_cm3": 8.05, "volume_Å3_per_atom": 24.79, "magnetic_order": "none", "formation_energy_with_spin_orbit_eV_per_atom": -1.101, "band_gap_with_spin_orbit_eV": 0.0, "states_at_fermi_level_with_spin_orbit_per_eV_per_atom": 0.32, "dimensions_of_bonding": 3, "is_polar": false, "nearest_neighbours_Å": {"Ir–P": 2.24, "Ba–P": 3.38}, "neighbours": {"Ba": "6 P (2 at 3.38, 2 at 3.39 and 2 at 3.69 Å), 6 Ir (2 at 3.46 and 4 at 3.55 Å) and 1 Ba at 3.63 Å", "Ir": "3 P (1 at 2.24 and 2 at 2.30 Å) and 1 Ir at 2.70 Å [IrP₃ trigonal plane]", "P": "3 Ir (1 at 2.24 and 2 at 2.30 Å) and 6 Ba (2 at 3.38, 2 at 3.39 and 2 at 3.69 Å)"}, "lowest_mixture_of_other_formulas": [{"formula": "BaIr2P2", "space_group": "C2/c", "share_of_atoms": 0.556, "formation_energy_eV_per_atom": -1.009, "structure_is_from": "Alexandria"}, {"formula": "Ba3P2", "space_group": "I-42d", "share_of_atoms": 0.278, "formation_energy_eV_per_atom": -1.243, "structure_is_from": "the Materials Project"}, {"formula": "BaIr2", "space_group": "P4_332", "share_of_atoms": 0.167, "formation_energy_eV_per_atom": -0.362, "structure_is_by_analogy": true}], "energy_above_that_mixture_meV_per_atom": -143}, "notes_on_the_results": {"notes": ["Through its 6 P, Ba shares a face with 1 Ba, edges with 5 Ba and 6 Ir, and corners with 16 Ba (Ba–P–Ba 107 to 151°) and 6 Ir. Through its 3 P, Ir shares edges with 6 Ba and 1 Ir, and corners with 6 Ba and 4 Ir (Ir–P–Ir 144°).", "The BaIr₂P₂ in the mixture lies 28 meV per atom below a measured form, which is in space group I4/mmm (COD 1531850).", "Another structure of this formula, one from the Materials Project in space group P2_13, lies 19 meV per atom above the crystal.", "The relaxed crystal is itself among the listed phases, one built by analogy with a form of BaPdP.", "No lower state came from starting with parallel or opposed spins."]}, "run_times": {"relaxation_and_ground_state": ["The learned potential PET-MAD, first guess at the structure, which DFT may not use (12 atoms): 10 s on 4 vCPUs (AMD EPYC).", "r²SCAN single point, 7 runs (12 atoms): from 13 s (128 k-points, light settings) to 35 s (128 k-points, spin-polarised, light settings) on 4 vCPUs (AMD EPYC), summing to 2.9 min.", "r²SCAN single point, 4 runs: from 9 s (12 atoms, 300 k-points) to 15 s (24 atoms, 64 k-points, spin-polarised, light settings) on 16 vCPUs (AMD EPYC), summing to 48 s.", "r²SCAN relaxation (12 atoms, 128 k-points, 6 steps): 11 s on 16 vCPUs (AMD EPYC).", "r²SCAN single point with band energies (12 atoms, 150 k-points, bands at 172 k-points): 17 s on 16 vCPUs (AMD EPYC).", "r²SCAN single point with density of states (12 atoms, 64 k-points, 512-point k-mesh for the density of states): 12 s on 16 vCPUs (AMD EPYC).", "r²SCAN+SOC single point with density of states (12 atoms, 64 k-points, 512-point k-mesh for the density of states): 35 s on 16 vCPUs (AMD EPYC).", "Together these used 45 vCPU-minutes."]}}